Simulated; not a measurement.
{"subject": "Si with B on 1.85% of the Si sites (9.2×10²⁰ cm⁻³)", "series": ["Dopants on 1.85% of the Si sites of Si (9.2×10²⁰ cm⁻³)", "B in Si"], "host": {"name": "Si", "space_group": "Fd-3m", "conventional_vectors_ang": {"a": [5.444, 0.0, 0.0], "b": [0.0, 5.444, 0.0], "c": [0.0, 0.0, 5.444]}, "about": "Its lattice was relaxed beforehand in our DFT code, with r²SCAN.", "conduction_edge_at": "0.83 of the way from Γ to X", "valence_edge_at": "Γ"}, "cell": {"about": "One neutral dopant in a periodic cell with the undoped lattice, so the dopants form an ordered array, all of them substitutional, with no pairs, clusters or compensating defects. It doesn't show whether so much can be dissolved, or how much of it would be active in a real sample. In particular, one neutral dopant can't form a negative DX centre by taking another's electron.", "formula": "Si53B", "nearest_dopants_apart_ang": 11.5, "vectors_ang": [[0.0, 8.167, 8.167], [8.167, 0.0, 8.167], [8.167, 8.167, 0.0]]}, "structure": {"method": "r²SCAN in VASP 6.6.1 (our patched build), on a k-mesh of 3×3×3, through Γ, with our own optimiser. PBEsol first relaxed 6 starts with no symmetry in a cell of 64 atoms: the dopant on its site, with its neighbours moved out or in, with a bond broken in either of two ways, and shaken. r²SCAN then relaxed the lowest few there, each with the symmetry that it nearly had, and the best once more with no symmetry and a bond stretched. The lowest, and up to three others that might be lower at this concentration, were then relaxed in this cell. A form with less symmetry is taken only if it's lower by about 0.03 eV. In r²SCAN, a dopant whose valence differs from the replaced atom's began with a moment, and unless one is given lost it, or was lower without it. A hybrid's own relaxation, which wasn't run, might trap a carrier that this leaves free.", "site": "Si site, beside 4 Si", "point_group": "-43m", "keeps_the_site's_symmetry": true, "dopant's_move_ang": 0.0, "bonds_ang": ["Si 2.107", "Si 2.107", "Si 2.107", "Si 2.107"], "the_replaced_atom's_bonds_ang": ["Si 2.357", "Si 2.357", "Si 2.357", "Si 2.357"], "atoms_near_the_dopant_ang": ["B 0.000 0.000 0.000", "Si -1.217 1.216 1.216", "Si 1.216 -1.216 1.216", "Si -1.217 -1.216 -1.217", "Si 1.216 1.216 -1.217", "Si 2.685 2.685 -0.018", "Si -2.685 -2.685 -0.018", "Si 2.685 -0.018 2.685", "Si 0.018 -2.685 2.685", "Si -2.685 -0.018 -2.685", "Si 0.018 2.685 -2.685", "Si -0.018 2.685 2.685", "Si -2.685 0.018 2.685", "Si -2.685 2.685 0.018", "Si -0.018 -2.685 -2.685", "Si 2.685 0.018 -2.685", "Si 2.685 -2.685 0.018"]}, "lattice_strain": {"method": "r²SCAN in VASP 6.6.1 (our patched build): the doped cell's stress, less the undoped cell's and corrected for the plane waves' cutoff and the forces left on its atoms, over the host's stiffness. This is the strain that would free the cell, to first order, averaged over the dopant's orientations. It includes the free carriers' own effect. The bands below are at the undoped lattice, and the gap's further change is the undoped host's under this strain, in r²SCAN.", "known_error": "Against measured lattices, for 17 dopants in Si, Ge, diamond, GaAs, GaSb and two oxides, the median error in the strain over the dopants' density was 0.25 Å³, or 9%, with every sign right, which passed our check. In those oxides, Nb's in SrTiO₃ was 1% too large, and Sn's in In₂O₃ 37% too small. It has no layered host.", "mean_linear_strain_percent": -0.53, "linear_strain_over_the_dopants'_density_ang3": -5.78, "gap's_further_change_eV": -0.027}, "bands": {"method": "Each method is a self-consistent run in VASP 6.6.1 (our patched build) on the structure above, with a Gaussian smearing of 0.08 eV and no spin–orbit coupling. Our own script unfolds its orbitals by projecting them on the host's Bloch states. A doped cell's band edge is where most of the weight of the host's edge state has gone, so the dopant's own states may lie in the gap beyond it. Where the dopant splits degenerate states, an edge or valley is the mean of those that fold onto one k-point of the cell. Changes are from the same cell with no dopant, and an edge's own shift is against the mean potential at the cores of the host's atoms beyond the dopant's neighbours. A share on an atom is that of the weight within all the atoms' spheres. Carriers count as free where over half of their orbital (or 35%, if that gives a whole number of them) lies on the host's few states nearest the edge, or nearly all on its nearest dozen, and the edge itself holds some. Two filled orbitals that share one such state evenly count as one. The plane waves reach 330 eV, with the PAW files B_GW and Si_GW. The undoped host's Fermi surface for that many carriers comes from fine k-meshes of its primitive cell, in the same method, at 0 K, and gives the rigid bands' values. The unfolded band's shift and slope at 4 pairs of k-points then give the values with the dopant, and those with the same carriers in a uniform background in its place. Those points lie away from the array's Bragg planes, on HSE06's surface for the nearest of 0.5, 1, 2 or 3 carriers in the cell. An ordered array also slows an orbital just by mixing in the host's states that it folds nearby, as a random alloy wouldn't. So the slope is divided by that which the same mixture of up to 14 of the nearest would have in the rigid bands. The Fermi level and the edges keep the array's repulsion between those states, except among nearly level ones, whose mean is taken. The optical mass is ne²/ε₀ωp², with ωp unscreened, so a measured plasma edge lies lower by about √ε∞. It has no enhancement by phonons. None of these functionals has the carriers' dynamical screening, which narrows a real doped crystal's gap, and only the hybrid has part of their exchange. The array folds host states near the valence edge onto each other, and the dopant's self-consistent potential mixes them. The scattering potential is the root-mean-square matrix element between those that first become nearly level, about 0.38 eV from the edge and 0.67 Å⁻¹ apart, times the cell's volume. Where a second band is nearly level at the same wavevector, the mean includes the element with it too, which may be zero by symmetry. In the Born approximation the rate of scattering between them goes as its square. It isn't a mobility, and says nothing of scattering between other states. It's left out where the dopant mixes them strongly with further levels.", "known_error": "The masses missed our check against measured plasma energies: for 10 pairs of host and dopant, HSE06's median error was 32%, and the meta-GGAs' 19 to 34%. In HSE06, Mo in In₂O₃ got no mass, and counts as a miss. P in Ge was within 1%, Sn in In₂O₃ about 10% too light, C in GaAs 45% too heavy, and Nb in SrTiO₃ 65% too light. Two labs' masses for Al in ZnO themselves differ by a factor of 1.8. The rise of the absorption edge, or of the Fermi level over the valence edge, missed our check: for 10 donors in oxides and GaN, HSE06's was always above the measured one, by a median of 0.24 eV, or 82%, and the meta-GGAs' by 0.23 to 0.29 eV. It had the right order in 39 of the 41 pairs of one lab's samples that differ by over 0.05 eV. The gap's narrowing by carriers missed our check: for Si in β-Ga₂O₃ and Zn in GaAs, HSE06 gave only about 12% of that inferred from measurements, and the meta-GGAs about 5%. In our tests on F in ZnO and Al in Si, a cutoff of 620 eV with finer grids moved the meta-GGAs' change of gap, Fermi level and mass by at most 1%. For Al in 54 atoms of Si, a finer k-mesh moved HSE06's by 3%, 1% and under 1%. The array's shape matters. For 147 dopants in two shapes of cell, scaled to one concentration, r²SCAN's change of gap differed by a median of 0.012 eV (28% of it), and for one in ten by over 0.04 eV, or more than its own size. Between two shapes of cell, for 120 donors and acceptors in r²SCAN, the dopant's effect on the Fermi level differed by a median of 0.006 eV (2% of its depth), and for one in ten by over 0.04 eV (9%). Its effect on the mass differed by under 4% of the mass for nine in ten.", "HSE06, a screened hybrid": {"k_mesh": "2×2×2, through Γ", "spin": "It was run without spin.", "outcome": "Each dopant gives 1 free hole to the host's valence band, or 9.2×10²⁰ cm⁻³.", "undoped_gap_eV": 1.149, "gap_change_eV": -0.051, "conduction_edge": {"shift_eV": 0.077, "weight_kept_percent": 99, "on_the_dopant_percent": 0.7}, "valence_edge": {"shift_eV": 0.128, "weight_kept_percent": 99, "on_the_dopant_percent": 2.5}, "free_holes": {"with_the_dopant": {"fermi_level_below_the_valence_edge_eV": 0.294, "fermi_level_below_the_conduction_edge_eV": 1.391, "optical_mass_in_electron_masses": 0.367, "unscreened_plasma_energy_eV": 1.86}, "undoped_in_a_uniform_background": {"gap_change_eV": -0.014, "fermi_level_below_the_valence_edge_eV": 0.294, "optical_mass_in_electron_masses": 0.366, "unscreened_plasma_energy_eV": 1.86}, "undoped_with_rigid_bands": {"fermi_level_below_the_valence_edge_eV": 0.283, "optical_mass_in_electron_masses": 0.37, "unscreened_plasma_energy_eV": 1.85, "states_at_the_fermi_level_per_eV_cm3": 5.1e+21}}, "band_at_the_fermi_surface": {"slope_over_the_undoped_band's": 1.01, "at_each_pair_of_k_points": [1.01, 1.01, 1.01, 1.01], "with_only_the_seven_nearest_put_down_to_the_array": 1.01, "with_the_array's_own_slowing": 1.01, "weight_kept_percent": 99, "on_the_dopant_percent": 2.5, "mostly_in_its_shell": "p", "on_the_replaced_atom_when_undoped_percent": 1.9}, "scattering_potential_for_holes_eV_ang3": 12.0}, "r²SCAN, a meta-GGA": {"k_mesh": "6×6×6, through Γ", "spin": "It was run without spin.", "outcome": "Each dopant gives 1 free hole to the host's valence band, or 9.2×10²⁰ cm⁻³.", "undoped_gap_eV": 0.779, "gap_change_eV": -0.016, "conduction_edge": {"shift_eV": 0.077, "weight_kept_percent": 99, "on_the_dopant_percent": 0.7}, "valence_edge": {"shift_eV": 0.093, "weight_kept_percent": 99, "on_the_dopant_percent": 2.5}, "free_holes": {"with_the_dopant": {"fermi_level_below_the_valence_edge_eV": 0.285, "fermi_level_below_the_conduction_edge_eV": 1.049, "optical_mass_in_electron_masses": 0.367, "unscreened_plasma_energy_eV": 1.86}, "undoped_in_a_uniform_background": {"gap_change_eV": 0.019, "fermi_level_below_the_valence_edge_eV": 0.286, "optical_mass_in_electron_masses": 0.367, "unscreened_plasma_energy_eV": 1.86}, "undoped_with_rigid_bands": {"fermi_level_below_the_valence_edge_eV": 0.286, "optical_mass_in_electron_masses": 0.366, "unscreened_plasma_energy_eV": 1.86, "states_at_the_fermi_level_per_eV_cm3": 5.1e+21}, "rigid_bands'_change_with_spin_orbit_coupling": {"fermi_level's_depth_eV": 0.015, "optical_mass_percent": 2}}, "band_at_the_fermi_surface": {"slope_over_the_undoped_band's": 1.0, "at_each_pair_of_k_points": [1.0, 1.0, 1.0, 1.0], "with_only_the_seven_nearest_put_down_to_the_array": 1.0, "with_the_array's_own_slowing": 0.99, "weight_kept_percent": 99, "on_the_dopant_percent": 2.6, "mostly_in_its_shell": "p", "on_the_replaced_atom_when_undoped_percent": 1.9}, "scattering_potential_for_holes_eV_ang3": 12.0}, "TASK, a meta-GGA made for band gaps": {"k_mesh": "6×6×6, through Γ", "spin": "It was run without spin.", "outcome": "Each dopant gives 1 free hole to the host's valence band, or 9.2×10²⁰ cm⁻³.", "undoped_gap_eV": 1.024, "gap_change_eV": -0.02, "conduction_edge": {"shift_eV": 0.084, "weight_kept_percent": 99, "on_the_dopant_percent": 0.7}, "valence_edge": {"shift_eV": 0.104, "weight_kept_percent": 99, "on_the_dopant_percent": 2.6}, "free_holes": {"with_the_dopant": {"fermi_level_below_the_valence_edge_eV": 0.322, "fermi_level_below_the_conduction_edge_eV": 1.327, "optical_mass_in_electron_masses": 0.334, "unscreened_plasma_energy_eV": 1.95}, "undoped_in_a_uniform_background": {"gap_change_eV": 0.02, "fermi_level_below_the_valence_edge_eV": 0.323, "optical_mass_in_electron_masses": 0.334, "unscreened_plasma_energy_eV": 1.95}, "undoped_with_rigid_bands": {"fermi_level_below_the_valence_edge_eV": 0.323, "optical_mass_in_electron_masses": 0.333, "unscreened_plasma_energy_eV": 1.95, "states_at_the_fermi_level_per_eV_cm3": 4.5e+21}}, "band_at_the_fermi_surface": {"slope_over_the_undoped_band's": 1.0, "at_each_pair_of_k_points": [1.0, 1.0, 1.0, 1.0], "with_only_the_seven_nearest_put_down_to_the_array": 1.0, "with_the_array's_own_slowing": 0.99, "weight_kept_percent": 99, "on_the_dopant_percent": 2.6, "mostly_in_its_shell": "p", "on_the_replaced_atom_when_undoped_percent": 1.9}, "scattering_potential_for_holes_eV_ang3": 13.0}, "LAK, a meta-GGA made for gaps and bonding": {"k_mesh": "6×6×6, through Γ", "spin": "It was run without spin.", "outcome": "Each dopant gives 1 free hole to the host's valence band, or 9.2×10²⁰ cm⁻³.", "undoped_gap_eV": 1.136, "gap_change_eV": -0.015, "conduction_edge": {"shift_eV": 0.082, "weight_kept_percent": 99, "on_the_dopant_percent": 0.6}, "valence_edge": {"shift_eV": 0.096, "weight_kept_percent": 99, "on_the_dopant_percent": 2.6}, "free_holes": {"with_the_dopant": {"fermi_level_below_the_valence_edge_eV": 0.282, "fermi_level_below_the_conduction_edge_eV": 1.403, "optical_mass_in_electron_masses": 0.384, "unscreened_plasma_energy_eV": 1.82}, "undoped_in_a_uniform_background": {"gap_change_eV": 0.019, "fermi_level_below_the_valence_edge_eV": 0.283, "optical_mass_in_electron_masses": 0.384, "unscreened_plasma_energy_eV": 1.82}, "undoped_with_rigid_bands": {"fermi_level_below_the_valence_edge_eV": 0.283, "optical_mass_in_electron_masses": 0.382, "unscreened_plasma_energy_eV": 1.82, "states_at_the_fermi_level_per_eV_cm3": 5.2e+21}}, "band_at_the_fermi_surface": {"slope_over_the_undoped_band's": 1.0, "at_each_pair_of_k_points": [1.0, 1.0, 1.0, 0.99], "with_only_the_seven_nearest_put_down_to_the_array": 1.0, "with_the_array's_own_slowing": 0.99, "weight_kept_percent": 99, "on_the_dopant_percent": 2.6, "mostly_in_its_shell": "p", "on_the_replaced_atom_when_undoped_percent": 1.9}, "scattering_potential_for_holes_eV_ang3": 12.0}, "agreement": "The methods agree on the number of free carriers. At the undoped lattice the gap narrows in HSE06, r²SCAN, TASK and LAK. Against the rigid bands', the optical mass changes by no more than 8% in HSE06, r²SCAN, TASK and LAK."}, "run_times": ["PBEsol relaxation of a doped cell in VASP, 6 runs (64 atoms): 205 to 463 s each on 8 vCPUs (AMD EPYC, Intel Xeon).", "r²SCAN relaxation of a doped cell in VASP (64 atoms): 460 s on 16 vCPUs (Intel Xeon).", "r²SCAN relaxation of a doped cell in VASP (64 atoms): 1,049 s on 32 vCPUs (AMD EPYC).", "r²SCAN relaxation of a doped cell in VASP (54 atoms): 679 s on 8 vCPUs (AMD EPYC).", "r²SCAN bands of the doped cell in VASP (54 atoms): 463 s on 16 vCPUs (AMD EPYC).", "r²SCAN stress of the doped cell in VASP (54 atoms): 797 s on 16 vCPUs (AMD EPYC).", "r²SCAN stress of the undoped cell in VASP (54 atoms): 602 s on 16 vCPUs (Intel Xeon).", "r²SCAN bands of the undoped cell in VASP (54 atoms): 604 s on 16 vCPUs (AMD EPYC).", "r²SCAN bands of the undoped cell with carriers in a uniform background in VASP (54 atoms): 571 s on 16 vCPUs (AMD EPYC).", "TASK bands of the doped cell in VASP (54 atoms): 764 s on 16 vCPUs (AMD EPYC).", "TASK bands of the undoped cell in VASP (54 atoms): 639 s on 16 vCPUs (AMD EPYC).", "TASK bands of the undoped cell with carriers in a uniform background in VASP (54 atoms): 471 s on 16 vCPUs (AMD EPYC).", "LAK bands of the doped cell in VASP (54 atoms): 804 s on 16 vCPUs (AMD EPYC).", "LAK bands of the undoped cell in VASP (54 atoms): 848 s on 16 vCPUs (AMD EPYC).", "LAK bands of the undoped cell with carriers in a uniform background in VASP (54 atoms): 598 s on 16 vCPUs (Intel Xeon).", "HSE06 bands of the doped cell in VASP (54 atoms): 959 s on 32 vCPUs (AMD EPYC).", "HSE06 bands of the undoped cell in VASP (54 atoms): 1,006 s on 32 vCPUs (AMD EPYC).", "HSE06 bands of the undoped cell with carriers in a uniform background in VASP (54 atoms): 1,536 s on 32 vCPUs (AMD EPYC)."]}